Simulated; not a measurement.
{"formula": "PdSO4", "space_group": "C2/c", "property": "point defect", "of": {"defect": "Co on Pd's site"}, "method": {"name": "HSE06 supercell at one k-point, with the atoms held where r²SCAN left them after a search in PBEsol, and corrected for its size", "program": "VASP 6.6.1, with our DFT code for the band gap and the permittivities, and pydefect 0.10.1 for the correction", "known_error": "Twelve levels of V to Ni in five semiconductors, none an oxide or halide, lay 0.2 eV too near the valence band on average and up to 0.75."}, "notes": ["Charges from +3 to −1 were calculated, in a supercell of 48 atoms whose images lie 9.6 Å apart. There, at one mean-value k-point, away from Γ, VASP relaxed 24 defect structures with PBEsol, and then, with r²SCAN, the best at each charge that the defect held. A relaxation stops, often at its first step in the second functional, once it is predicted to gain under 4 meV more in the first or 8 meV in the second, and that gain is counted. One that runs out of steps may have up to 50 meV left. The size correction (after Kumagai and Oba) uses a static permittivity of 5.1 to 6.4 by axis.", "Only the nearest neighbours are listed, so longer bonds may be left out.", "In such a compound of Pd, HSE06's gap may be too wide as well as too narrow, and the levels' depths err with it.", "The remaining notes are on the crystal's structure and ground state.", "In our tests on compounds of Rh, Ir, Pd, Pt or Au with oxygen or a halogen, the gap in r²SCAN was typically 30 to 50% narrower than HSE06's, which may itself be too wide."], "caution": "Some of these results are doubtful; see the notes after them.", "structure": {"cell": {"a": 7.471, "b": 6.02, "c": 7.691, "beta": 99.67}, "sites": [["Pd", "4c", 0.25, 0.25, 0], ["S", "4e", 0, 0.0779, 0.25], ["O", "8f", 0.0135, 0.2173, 0.0932], ["O", "8f", 0.1682, 0.0577, 0.7856]], "relaxed_in": "r²SCAN", "starting_structure": "a calculated one from the Materials Project"}, "values": {"host_band_gap_eV": 3.15, "stable_charges": [0], "further_charges_may_be_stable": true, "transition_levels": []}, "ground_state": {"method": "r²SCAN", "program": "our DFT code", "energy_above_hull_meV_per_atom": 9, "magnetic_order": "none"}, "notes_on_the_results": {"notes": ["VASP then ran HSE06 on two of the defect's structures and on the perfect cell, with the atoms held. Those are the states that were stable in r²SCAN or might become so, with any other spin that lay lowest in PBEsol but that neither of the two could hold, and the hybrid hasn't tested any other charge. The valence-band top is the perfect cell's highest level, moved by r²SCAN's step from its k-point to the true top, and the gap of 3.2 eV is HSE06's by our DFT code.", "The defect is neutral at every Fermi level, with no level found in the gap. No positive state was found to be stable in the gap. No negative state was found to be stable in the gap.", "Counting from the valence-band top, the study from r²SCAN's energies, in the same gap, has no level in the gap.", "At a charge of 0, with three unpaired electrons and 94% of the atoms' spin on one Co, it has 4 O at 1.97 to 2.00 Å, where Pd had 4 O at 2.02 Å.", "Where Co has a partly filled d or f shell, its levels are less sure, since its structures and spins come from semilocal functionals, and a hybrid too can misplace such a shell. At a charge of −1 a state with four unpaired electrons lay lowest in PBEsol, but had some of its charge in a band. So the one that was kept, with no unpaired electrons, may be an excited state, and that charge more stable than it seems.", "These further numbers aren't settled. A state at a charge of −1 isn't counted, since a carrier is held only weakly or loosely, and a distortion that wasn't calculated might trap it. If it is counted, then by HSE06's own states, at 0 and −1, (0/−1) lies 0.05 eV below the conduction-band bottom. The energy of so spread an electron depends on the cell. At its one k-point, the perfect crystal's lowest empty level lies 0.04 eV above the conduction-band bottom, and the electron gains up to 0.19 eV by exchange with itself.", "The remaining notes are on the crystal's structure and ground state.", "The crystal lies 9 meV per atom above another structure of this formula, one from OQMD in space group P4_2/m."]}, "run_times": {"this_property": ["Our DFT code, r²SCAN single point (12 atoms, 63 k-points): 6 s on 4 vCPUs (Intel Xeon Platinum 8488C).", "Our DFT code, HSE06 single point (12 atoms, 108 k-points): 41 s on 16 vCPUs (Intel Xeon).", "Our DFT code, r²SCAN single point with band energies (12 atoms, 108 k-points, bands at 4 k-points): 6 s on 4 vCPUs (AMD EPYC 9R45).", "Our DFT code, r²SCAN DFPT Γ-point phonons, permittivity and Born charges with their ground state (12 atoms, 147 k-points, further k-points of its own for the field's response): 6.8 min on 4 vCPUs (AMD EPYC 7R43).", "pydefect, finite-size charge corrections, 26 runs: 1 to 4 s each on 4 vCPUs (AMD EPYC), summing to 64 s.", "Its runs, timed or not, include those on the perfect crystal, and the semilocal search for the defect's structures."]}}